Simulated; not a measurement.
{"formula": "YNi2B2C", "space_group": "I4/mmm", "property": "pair of antisites", "of": {"defect": "B and Ni on each other's sites", "charge": 0}, "method": {"name": "r²SCAN supercell, relaxed in a fixed cell", "program": "dft", "known_error": "It wasn't checked against measurement; in seven tests a larger cell changed it by up to 0.34 eV, and may change it by more where the two atoms aren't neighbours or leave their sites."}, "notes": ["Two nearby atoms of unlike elements, from among B, Ni and Y, were exchanged in a supercell of 72 atoms that repeats every 10.0 Å, and all atoms were relaxed in the fixed cell."], "structure": {"cell": {"a": 3.519, "c": 10.404}, "sites": [["Y", "2a", 0, 0, 0], ["Ni", "4d", 0, 0.5, 0.25], ["B", "4e", 0, 0, 0.3565], ["C", "2b", 0, 0, 0.5]], "relaxed_in": "r²SCAN", "starting_structure": "a calculated one from the Materials Project"}, "values": {"energy_to_exchange_two_nearby_atoms_eV": 2.37}, "ground_state": {"method": "r²SCAN", "program": "dft", "energy_above_hull_meV_per_atom": 0, "magnetic_order": "none"}, "notes_on_the_results": {"notes": ["The cheapest pair that stays exchanged is B–Ni (2.08 Å), whose exchange takes 2.37 eV.", "The mean distance to the atoms that were nearest to each site goes from 1.49 to 1.83 Å with Ni on B's site and from 2.08 to 1.90 Å with B on Ni's site. The distances that shorten by 0.4 Å or more, to under 3.6 Å, are 2 B–Ni from 3.33 to 2.63 Å, 1 B–Ni from 3.52 to 2.96 Å, 2 Ni–Ni from 4.09 to 3.56 Å, 1 B–Ni from 3.52 to 3.08 Å and 2 B–B from 4.09 to 3.57 Å. Besides, 1 B and 1 Ni move by 0.6 Å.", "A learned potential (PET-OMat) gave DFT its first guesses, and found no other low minimum by pushing the atoms around this pair, leaving aside any in which it goes back. Also relaxed: Ni–Y (4.72 Å), 3.95 eV higher. Ni–Y (3.14 Å) and B–Y (2.90 Å) don't count, since in that potential one of the two atoms goes back to its own site. A further pair was relaxed only with that potential, which puts B–Y (3.71 Å) higher, though it can misrank them."]}, "run_times": {"this_property": ["The learned potential PET-OMat, relaxations of a supercell with an antisite pair, 2 runs (72 atoms): 53 s (3 defect positions) and 67 s (2 defect positions) on 16 vCPUs (AMD EPYC).", "r²SCAN relaxation in a fixed cell, 4 runs (72 atoms, 3×3×3 k-mesh): from 11 min (5 steps) to 31 min (11 steps) on 16 vCPUs, summing to 67 min.", "r²SCAN single point, 7 runs: from 29 s (6 atoms, 2,304 k-points) to 24 min (72 atoms, 192 k-points) on 16 vCPUs, summing to 98 min.", "r²SCAN single point (6 atoms, 324 k-points): 6 s on 4 vCPUs (Intel Xeon).", "Together these used 45 vCPU-hours.", "Its runs, timed or not, include those on the perfect crystal."]}}